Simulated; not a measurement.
{"material": "amorphous Hf₀.₉Pr₀.₁O₁.₉₅ on GaN", "family": "amorphous insulators on GaN and silicon carbide", "design": {"channel": "GaN", "host": "Hf", "guest": "Pr", "share": 0.1, "nitrogen": 0}, "what": "one periodic stack of amorphous Hf₀.₉Pr₀.₁O₁.₉₅ and GaN(0001), with two interfaces", "formula": "Ga120Hf32Pr4H18N120O79", "method": "Quenched from the melt with the learned potential PET-MAD, and partly relaxed in r²SCAN (our DFT code) with the channel's inner planes held. The barriers use this stack's line-up, HSE06 edges for the channel, and dielectric-dependent PBE0 edges for the vibrating glass. The channel is two mirrored halves, whose backs are capped with hydrogen and face each other across a gap.", "check_against_measurements": {"summary": "Barriers for holes were compared with 18 photoemission values from three groups, mostly of simple oxides on GaN. A change of insulator within one group's values was 0.63 eV off, against 1.03 eV for predicting no change, but among the metal oxides alone it was hardly better than predicting no change. Barriers for electrons failed the same check (1.6 eV off, no better than no change), and oxynitrides, the interface's own dipole and the other properties are unchecked.", "properties": {"barrier for holes": {"bar": "missed, with an error in a change of 0.63 eV, where 0.5 was allowed and predicting no change gives 1.03", "least_change_taken_as_resolved": "0.65 eV"}}, "failed": {"barrier for electrons": "an error in a change of 1.63 eV, against a bar of 0.50 and 1.60 for predicting no change"}}, "known_limit": "Against 12 measured cases on GaN and SiC, ten of this method's conduction edges were within about 0.8 eV, as often high as low. MgO's was about 3 eV too low, and that of an oxide of Al and Ti 1.5 eV too high. So a change in the barrier for electrons between insulators was no better than predicting none. Where our DFT code holds a lanthanide's 4f shell in the core, it uses pslibrary's PAW files with an added f projector. That projector was set by agreement with VASP, so a repeat in VASP isn't wholly independent.", "caveats": ["The learned potential treated Pr as La. DFT has Pr with its 4f shell in the core, so the edges leave out any 4f levels.", "By our own rule, a cell is partly crystallised if its cations' strongest Bragg peak is over half a perfect crystal's. Glassy ones have 0.15 to 0.4 of it, and some lie between.", "The hybrid's gaps of these glasses can miss those of real films by about 2 eV either way. Silica's is 9.9 eV against a measured 8.9 (Afanas'ev and Stesmans, 2000), and MgO's barriers on GaN are 2.3 eV for holes and 0.1 for electrons, against a measured 1.2 and 2.8 (Supardan and colleagues, 2019)."], "against_photoemission": "This very pair wasn't compared. In the check's HfO₂ on GaN, the barrier for holes is 0.31 eV above the median of 2 series of measurements (whose values span 1.3 eV). This design may miss by another amount.", "quench_ps": 13.8, "partly_crystallised": false, "strongest_bragg_peak_of_the_cations": 0.314, "barriers_ev": {"electrons": 1.798, "holes": 1.037}, "r2scan_gap_at_one_k_point_ev": 2.426, "largest_force_left_ev_angstrom": 0.091, "structure_from_learned_potential": {"lattice_angstrom": [[9.567, 5.524, 0.0], [-9.567, 5.524, 0.0], [0.0, 0.0, 45.458]], "sites_fractional": [["Ga", 0.9939, 0.4929, 0.6185], ["Ga", 0.1568, 0.8259, 0.6133], ["Ga", 0.9923, 0.9953, 0.6169], ["Ga", 0.1572, 0.3238, 0.616], ["Ga", 0.3281, 0.663, 0.6177], ["Ga", 0.324, 0.1609, 0.6165], ["Ga", 0.4913, 0.4917, 0.6155], ["Ga", 0.6603, 0.8228, 0.6163], ["Ga", 0.493, 0.9939, 0.6168], ["Ga", 0.6603, 0.3246, 0.6198], ["Ga", 0.8271, 0.6581, 0.6168], ["Ga", 0.8227, 0.1571, 0.6187], ["N", 0.1609, 0.6593, 0.6028], ["N", 0.3267, 0.9948, 0.6026], ["N", 0.159, 0.1598, 0.602], ["N", 0.3246, 0.4938, 0.6028], ["N", 0.4954, 0.8283, 0.6035], ["N", 0.4941, 0.325, 0.6037], ["N", 0.661, 0.6571, 0.6023], ["N", 0.8254, 0.9934, 0.6029], ["N", 0.6597, 0.16, 0.6032], ["N", 0.8264, 0.4912, 0.6037], ["N", 0.9896, 0.828, 0.6025], ["N", 0.9902, 0.3251, 0.6042], ["Ga", 0.166, 0.6647, 0.5599], ["Ga", 0.3333, 1.0, 0.5597], ["Ga", 0.1658, 0.1657, 0.5596], ["Ga", 0.3323, 0.4995, 0.56], ["Ga", 0.4996, 0.8329, 0.5603], ["Ga", 0.5, 0.3321, 0.5605], ["Ga", 0.6665, 0.6658, 0.5597], ["Ga", 0.8324, 0.9998, 0.5602], ["Ga", 0.6664, 0.1664, 0.5605], ["Ga", 0.8323, 0.4983, 0.5607], ["Ga", 0.9979, 0.8328, 0.5596], ["Ga", 0.9982, 0.3323, 0.5607], ["N", 0.0, 0.5, 0.546], ["N", 0.1667, 0.8333, 0.546], ["N", 0.0, 0.0, 0.546], ["N", 0.1667, 0.3333, 0.546], ["N", 0.3333, 0.6667, 0.546], ["N", 0.3333, 0.1667, 0.546], ["N", 0.5, 0.5, 0.546], ["N", 0.6667, 0.8333, 0.546], ["N", 0.5, 0.0, 0.546], ["N", 0.6667, 0.3333, 0.546], ["N", 0.8333, 0.6667, 0.546], ["N", 0.8333, 0.1667, 0.546], ["Ga", 0.0, 0.5, 0.503], ["Ga", 0.1667, 0.8333, 0.503], ["Ga", 0.0, 0.0, 0.503], ["Ga", 0.1667, 0.3333, 0.503], ["Ga", 0.3333, 0.6667, 0.503], ["Ga", 0.3333, 0.1667, 0.503], ["Ga", 0.5, 0.5, 0.503], ["Ga", 0.6667, 0.8333, 0.503], ["Ga", 0.5, 0.0, 0.503], ["Ga", 0.6667, 0.3333, 0.503], ["Ga", 0.8333, 0.6667, 0.503], ["Ga", 0.8333, 0.1667, 0.503], ["N", 0.1667, 0.6667, 0.4889], ["N", 0.3333, 1.0, 0.4889], ["N", 0.1667, 0.1667, 0.4889], ["N", 0.3333, 0.5, 0.4889], ["N", 0.5, 0.8333, 0.4889], ["N", 0.5, 0.3333, 0.4889], ["N", 0.6667, 0.6667, 0.4889], ["N", 0.8333, 1.0, 0.4889], ["N", 0.6667, 0.1667, 0.4889], ["N", 0.8333, 0.5, 0.4889], ["N", 0.0, 0.8333, 0.4889], ["N", 1.0, 0.3333, 0.4889], ["Ga", 0.1667, 0.6667, 0.4458], ["Ga", 0.3333, 1.0, 0.4458], ["Ga", 0.1667, 0.1667, 0.4458], ["Ga", 0.3333, 0.5, 0.4458], ["Ga", 0.5, 0.8333, 0.4458], ["Ga", 0.5, 0.3333, 0.4458], ["Ga", 0.6667, 0.6667, 0.4458], ["Ga", 0.8333, 1.0, 0.4458], ["Ga", 0.6667, 0.1667, 0.4458], ["Ga", 0.8333, 0.5, 0.4458], ["Ga", 0.0, 0.8333, 0.4458], ["Ga", 1.0, 0.3333, 0.4458], ["N", 0.0, 0.5, 0.4317], ["N", 0.1667, 0.8333, 0.4317], ["N", 0.0, 0.0, 0.4317], ["N", 0.1667, 0.3333, 0.4317], ["N", 0.3333, 0.6667, 0.4317], ["N", 0.3333, 0.1667, 0.4317], ["N", 0.5, 0.5, 0.4317], ["N", 0.6667, 0.8333, 0.4317], ["N", 0.5, 0.0, 0.4317], ["N", 0.6667, 0.3333, 0.4317], ["N", 0.8333, 0.6667, 0.4317], ["N", 0.8333, 0.1667, 0.4317], ["Ga", 0.0, 0.5, 0.3887], ["Ga", 0.1667, 0.8333, 0.3887], ["Ga", 0.0, 0.0, 0.3887], ["Ga", 0.1667, 0.3333, 0.3887], ["Ga", 0.3333, 0.6667, 0.3887], ["Ga", 0.3333, 0.1667, 0.3887], ["Ga", 0.5, 0.5, 0.3887], ["Ga", 0.6667, 0.8333, 0.3887], ["Ga", 0.5, 0.0, 0.3887], ["Ga", 0.6667, 0.3333, 0.3887], ["Ga", 0.8333, 0.6667, 0.3887], ["Ga", 0.8333, 0.1667, 0.3887], ["N", 0.1667, 0.6667, 0.3746], ["N", 0.3333, 1.0, 0.3746], ["N", 0.1667, 0.1667, 0.3746], ["N", 0.3333, 0.5, 0.3746], ["N", 0.5, 0.8333, 0.3746], ["N", 0.5, 0.3333, 0.3746], ["N", 0.6667, 0.6667, 0.3746], ["N", 0.8333, 1.0, 0.3746], ["N", 0.6667, 0.1667, 0.3746], ["N", 0.8333, 0.5, 0.3746], ["N", 0.0, 0.8333, 0.3746], ["N", 1.0, 0.3333, 0.3746], ["H", 0.3333, 1.0, 0.3522], ["H", 0.1667, 0.1667, 0.3522], ["H", 0.3333, 0.5, 0.3522], ["H", 0.5, 0.8333, 0.3522], ["H", 0.6667, 0.6667, 0.3522], ["H", 0.6667, 0.1667, 0.3522], ["H", 0.8333, 0.5, 0.3522], ["H", 0.0, 0.8333, 0.3522], ["H", 1.0, 0.3333, 0.3522], ["Ga", 0.0046, 0.5031, 0.998], ["Ga", 0.1732, 0.8353, 0.9996], ["Ga", 0.0029, 0.0035, 0.9975], ["Ga", 0.1722, 0.3363, 0.9999], ["Ga", 0.3343, 0.6644, 0.9987], ["Ga", 0.3339, 0.169, 0.999], ["Ga", 0.5048, 0.5061, 0.0019], ["Ga", 0.6708, 0.8364, 0.0072], ["Ga", 0.5082, 0.01, 0.9991], ["Ga", 0.6688, 0.3389, 0.0029], ["Ga", 0.8409, 0.6718, 0.0004], ["Ga", 0.8366, 0.1738, 0.9998], ["N", 0.1713, 0.6687, 0.0139], ["N", 0.3389, 0.0032, 0.0137], ["N", 0.1678, 0.1683, 0.0137], ["N", 0.3364, 0.5024, 0.0146], ["N", 0.5015, 0.8367, 0.0122], ["N", 0.499, 0.336, 0.0146], ["N", 0.6727, 0.6711, 0.0157], ["N", 0.8361, 0.0054, 0.014], ["N", 0.6706, 0.1714, 0.015], ["N", 0.84, 0.5042, 0.0145], ["N", 0.0074, 0.8397, 0.013], ["N", 0.0055, 0.3373, 0.0134], ["Ga", 0.1667, 0.6666, 0.0567], ["Ga", 0.3339, 0.0005, 0.0567], ["Ga", 0.1671, 0.1669, 0.0566], ["Ga", 0.333, 0.5, 0.0573], ["Ga", 0.4979, 0.8334, 0.0572], ["Ga", 0.499, 0.3327, 0.0574], ["Ga", 0.6675, 0.6657, 0.0585], ["Ga", 0.8361, 0.0028, 0.0576], ["Ga", 0.6672, 0.1667, 0.0575], ["Ga", 0.8353, 0.5009, 0.0572], ["Ga", 0.0016, 0.8349, 0.0564], ["Ga", 0.0013, 0.3348, 0.0566], ["N", 0.0, 0.5, 0.0712], ["N", 0.1667, 0.8333, 0.0712], ["N", 0.0, 0.0, 0.0712], ["N", 0.1667, 0.3333, 0.0712], ["N", 0.3333, 0.6667, 0.0712], ["N", 0.3333, 0.1667, 0.0712], ["N", 0.5, 0.5, 0.0712], ["N", 0.6667, 0.8333, 0.0712], ["N", 0.5, 0.0, 0.0712], ["N", 0.6667, 0.3333, 0.0712], ["N", 0.8333, 0.6667, 0.0712], ["N", 0.8333, 0.1667, 0.0712], ["Ga", 0.0, 0.5, 0.1143], ["Ga", 0.1667, 0.8333, 0.1143], ["Ga", 0.0, 0.0, 0.1143], ["Ga", 0.1667, 0.3333, 0.1143], ["Ga", 0.3333, 0.6667, 0.1143], ["Ga", 0.3333, 0.1667, 0.1143], ["Ga", 0.5, 0.5, 0.1143], ["Ga", 0.6667, 0.8333, 0.1143], ["Ga", 0.5, 0.0, 0.1143], ["Ga", 0.6667, 0.3333, 0.1143], ["Ga", 0.8333, 0.6667, 0.1143], ["Ga", 0.8333, 0.1667, 0.1143], ["N", 0.1667, 0.6667, 0.1283], ["N", 0.3333, 1.0, 0.1283], ["N", 0.1667, 0.1667, 0.1283], ["N", 0.3333, 0.5, 0.1283], ["N", 0.5, 0.8333, 0.1283], ["N", 0.5, 0.3333, 0.1283], ["N", 0.6667, 0.6667, 0.1283], ["N", 0.8333, 1.0, 0.1283], ["N", 0.6667, 0.1667, 0.1283], ["N", 0.8333, 0.5, 0.1283], ["N", 0.0, 0.8333, 0.1283], ["N", 1.0, 0.3333, 0.1283], ["Ga", 0.1667, 0.6667, 0.1714], ["Ga", 0.3333, 1.0, 0.1714], ["Ga", 0.1667, 0.1667, 0.1714], ["Ga", 0.3333, 0.5, 0.1714], ["Ga", 0.5, 0.8333, 0.1714], ["Ga", 0.5, 0.3333, 0.1714], ["Ga", 0.6667, 0.6667, 0.1714], ["Ga", 0.8333, 1.0, 0.1714], ["Ga", 0.6667, 0.1667, 0.1714], ["Ga", 0.8333, 0.5, 0.1714], ["Ga", 0.0, 0.8333, 0.1714], ["Ga", 1.0, 0.3333, 0.1714], ["N", 0.0, 0.5, 0.1855], ["N", 0.1667, 0.8333, 0.1855], ["N", 0.0, 0.0, 0.1855], ["N", 0.1667, 0.3333, 0.1855], ["N", 0.3333, 0.6667, 0.1855], ["N", 0.3333, 0.1667, 0.1855], ["N", 0.5, 0.5, 0.1855], ["N", 0.6667, 0.8333, 0.1855], ["N", 0.5, 0.0, 0.1855], ["N", 0.6667, 0.3333, 0.1855], ["N", 0.8333, 0.6667, 0.1855], ["N", 0.8333, 0.1667, 0.1855], ["Ga", 0.0, 0.5, 0.2285], ["Ga", 0.1667, 0.8333, 0.2285], ["Ga", 0.0, 0.0, 0.2285], ["Ga", 0.1667, 0.3333, 0.2285], ["Ga", 0.3333, 0.6667, 0.2285], ["Ga", 0.3333, 0.1667, 0.2285], ["Ga", 0.5, 0.5, 0.2285], ["Ga", 0.6667, 0.8333, 0.2285], ["Ga", 0.5, 0.0, 0.2285], ["Ga", 0.6667, 0.3333, 0.2285], ["Ga", 0.8333, 0.6667, 0.2285], ["Ga", 0.8333, 0.1667, 0.2285], ["N", 0.1667, 0.6667, 0.2426], ["N", 0.3333, 1.0, 0.2426], ["N", 0.1667, 0.1667, 0.2426], ["N", 0.3333, 0.5, 0.2426], ["N", 0.5, 0.8333, 0.2426], ["N", 0.5, 0.3333, 0.2426], ["N", 0.6667, 0.6667, 0.2426], ["N", 0.8333, 1.0, 0.2426], ["N", 0.6667, 0.1667, 0.2426], ["N", 0.8333, 0.5, 0.2426], ["N", 0.0, 0.8333, 0.2426], ["N", 1.0, 0.3333, 0.2426], ["H", 0.3333, 1.0, 0.2651], ["H", 0.1667, 0.1667, 0.2651], ["H", 0.3333, 0.5, 0.2651], ["H", 0.5, 0.8333, 0.2651], ["H", 0.6667, 0.6667, 0.2651], ["H", 0.6667, 0.1667, 0.2651], ["H", 0.8333, 0.5, 0.2651], ["H", 0.0, 0.8333, 0.2651], ["H", 1.0, 0.3333, 0.2651], ["O", 0.9628, 0.0877, 0.7135], ["O", 0.1245, 0.7105, 0.7731], ["O", 0.6231, 0.8639, 0.8695], ["O", 0.9813, 0.0139, 0.6574], ["O", 0.7865, 0.4326, 0.9128], ["O", 0.512, 0.1738, 0.9098], ["Hf", 0.6375, 0.1415, 0.6848], ["Hf", 0.6845, 0.518, 0.9375], ["O", 0.1924, 0.5122, 0.7103], ["Hf", 0.3022, 0.4827, 0.6792], ["O", 0.5115, 0.9357, 0.7585], ["O", 0.0683, 0.679, 0.8968], ["Hf", 0.6694, 0.7, 0.8649], ["O", 0.8561, 0.6426, 0.7863], ["O", 0.9594, 0.808, 0.8682], ["O", 0.6489, 0.515, 0.7193], ["O", 0.9106, 0.1438, 0.8435], ["Hf", 0.4113, 0.7765, 0.8762], ["O", 0.0029, 0.2585, 0.7608], ["Hf", 0.8679, 0.5795, 0.8772], ["O", 0.4664, 0.9895, 0.6578], ["O", 0.1466, 0.9261, 0.8274], ["O", 0.4338, 0.2628, 0.7575], ["Hf", 0.613, 0.2495, 0.8253], ["O", 0.334, 0.848, 0.9094], ["Hf", 0.9738, 0.5429, 0.7964], ["O", 0.7396, 0.6407, 0.8997], ["O", 0.3311, 0.64, 0.9582], ["O", 0.3326, 0.6565, 0.6581], ["O", 0.6616, 0.3511, 0.9626], ["Hf", 0.7788, 0.6877, 0.7473], ["O", 0.798, 0.1744, 0.9035], ["O", 0.5323, 0.8277, 0.8123], ["O", 0.7788, 0.7893, 0.7064], ["O", 0.1937, 0.3438, 0.9582], ["O", 0.7526, 0.6052, 0.8426], ["O", 0.6562, 0.1158, 0.8442], ["O", 0.1291, 0.4862, 0.7986], ["O", 0.5205, 0.5342, 0.9616], ["Pr", 0.0041, 0.1755, 0.9286], ["Hf", 0.0327, 0.2685, 0.8088], ["Hf", 0.1179, 0.8371, 0.7412], ["O", 0.2, 0.7858, 0.7044], ["O", 0.9802, 0.0223, 0.9587], ["O", 0.0496, 0.0988, 0.7942], ["Pr", 0.3121, 0.8379, 0.8053], ["O", 0.823, 0.6673, 0.9611], ["Hf", 0.1661, 0.8676, 0.873], ["O", 0.9511, 0.4555, 0.7545], ["O", 0.793, 0.0772, 0.7875], ["O", 0.1617, 0.0012, 0.7075], ["O", 0.2815, 0.9843, 0.7629], ["O", 0.8759, 0.3318, 0.8104], ["Hf", 0.6501, 0.6179, 0.6821], ["Hf", 0.2499, 0.4586, 0.8634], ["O", 0.2094, 0.8326, 0.9589], ["O", 0.6513, 0.2919, 0.6594], ["Hf", 0.4907, 0.1121, 0.755], ["Hf", 0.719, 0.9813, 0.8291], ["O", 0.3182, 0.1427, 0.9591], ["Hf", 0.546, 0.7747, 0.7724], ["O", 0.5309, 0.0491, 0.958], ["O", 0.4761, 0.604, 0.7062], ["O", 0.9964, 0.5061, 0.6588], ["O", 0.449, 0.0887, 0.804], ["O", 0.2969, 0.5902, 0.9047], ["O", 0.2108, 0.319, 0.831], ["Hf", 0.852, 0.2683, 0.8655], ["O", 0.1339, 0.8206, 0.6538], ["Pr", 0.2804, 0.1686, 0.8021], ["O", 0.3519, 0.6678, 0.7569], ["Pr", 0.4166, 0.7871, 0.708], ["O", 0.0081, 0.6446, 0.8354], ["O", 0.4563, 0.2652, 0.8473], ["O", 0.2412, 0.0423, 0.8976], ["O", 0.9776, 0.883, 0.7576], ["O", 0.1589, 0.31, 0.6569], ["O", 0.6592, 0.2803, 0.7815], ["Hf", 0.4433, 0.4288, 0.7399], ["O", 0.0307, 0.5242, 0.958], ["O", 0.7884, 0.8441, 0.8281], ["O", 0.2899, 0.643, 0.8465], ["O", 0.7852, 0.1197, 0.6588], ["O", 0.0493, 0.3991, 0.8723], ["Hf", 0.3557, 0.0157, 0.9362], ["O", 0.9362, 0.6736, 0.7212], ["Hf", 0.6983, 0.2298, 0.9341], ["Hf", 0.2902, 0.9774, 0.6789], ["O", 0.2775, 0.3891, 0.7646], ["O", 0.2997, 0.321, 0.7056], ["O", 0.6723, 0.7959, 0.6563], ["O", 0.5739, 0.6005, 0.7662], ["O", 0.281, 0.1301, 0.6569], ["Hf", 0.8139, 0.2604, 0.7631], ["O", 0.4446, 0.0586, 0.7096], ["O", 0.833, 0.1991, 0.9598], ["O", 0.7649, 0.3862, 0.8561], ["O", 0.2472, 0.3191, 0.8975], ["O", 0.4827, 0.4924, 0.6559], ["Hf", 0.0017, 0.6582, 0.6801], ["O", 0.4914, 0.4159, 0.9148], ["O", 0.4711, 0.573, 0.8665], ["O", 0.7413, 0.8567, 0.7571], ["O", 0.6944, 0.2102, 0.7276], ["Hf", 0.1808, 0.6629, 0.9336], ["Hf", 0.8012, 0.9584, 0.6832], ["Hf", 0.1676, 0.4805, 0.754], ["O", 0.3469, 0.8953, 0.855], ["Hf", 0.1385, 0.1502, 0.6865], ["O", 0.6425, 0.9642, 0.7019], ["Hf", 0.395, 0.2491, 0.8892], ["Hf", 0.9267, 0.0368, 0.7583], ["O", 0.8272, 0.6428, 0.6587], ["Hf", 0.933, 0.783, 0.8229], ["Hf", 0.3535, 0.4772, 0.934]]}, "structure_after_r2scan": {"lattice_angstrom": [[9.567, 5.524, 0.0], [-9.567, 5.524, 0.0], [0.0, 0.0, 45.458]], "sites_fractional": [["Ga", 0.9955, 0.4944, 0.6189], ["Ga", 0.1584, 0.8269, 0.6139], ["Ga", 0.994, 0.997, 0.6173], ["Ga", 0.1592, 0.3257, 0.6164], ["Ga", 0.3303, 0.6648, 0.6182], ["Ga", 0.3254, 0.1619, 0.6168], ["Ga", 0.4933, 0.493, 0.616], ["Ga", 0.6626, 0.824, 0.6166], ["Ga", 0.4946, 0.9949, 0.6171], ["Ga", 0.6619, 0.3254, 0.6199], ["Ga", 0.8291, 0.6591, 0.6173], ["Ga", 0.8244, 0.1582, 0.6188], ["N", 0.1626, 0.6608, 0.603], ["N", 0.328, 0.9958, 0.6029], ["N", 0.1607, 0.1613, 0.6023], ["N", 0.3266, 0.4955, 0.6031], ["N", 0.4976, 0.8294, 0.6037], ["N", 0.4955, 0.3261, 0.604], ["N", 0.663, 0.658, 0.6026], ["N", 0.8272, 0.9947, 0.6031], ["N", 0.6611, 0.1606, 0.6033], ["N", 0.8282, 0.4924, 0.604], ["N", 0.9913, 0.8292, 0.6029], ["N", 0.992, 0.3264, 0.6044], ["Ga", 0.1662, 0.665, 0.5602], ["Ga", 0.3334, 0.0002, 0.5599], ["Ga", 0.166, 0.1661, 0.5598], ["Ga", 0.3324, 0.4997, 0.5603], ["Ga", 0.4998, 0.833, 0.5605], ["Ga", 0.5002, 0.3323, 0.5607], ["Ga", 0.6668, 0.6657, 0.5599], ["Ga", 0.8326, 0.9999, 0.5604], ["Ga", 0.6664, 0.1664, 0.5607], ["Ga", 0.8325, 0.4986, 0.5609], ["Ga", 0.998, 0.833, 0.5599], ["Ga", 0.9984, 0.3324, 0.5609], ["N", 0.0, 0.5, 0.546], ["N", 0.1667, 0.8333, 0.546], ["N", 0.0, 0.0, 0.546], ["N", 0.1667, 0.3333, 0.546], ["N", 0.3333, 0.6667, 0.546], ["N", 0.3333, 0.1667, 0.546], ["N", 0.5, 0.5, 0.546], ["N", 0.6667, 0.8333, 0.546], ["N", 0.5, 0.0, 0.546], ["N", 0.6667, 0.3333, 0.546], ["N", 0.8333, 0.6667, 0.546], ["N", 0.8333, 0.1667, 0.546], ["Ga", 0.0, 0.5, 0.503], ["Ga", 0.1667, 0.8333, 0.503], ["Ga", 0.0, 0.0, 0.503], ["Ga", 0.1667, 0.3333, 0.503], ["Ga", 0.3333, 0.6667, 0.503], ["Ga", 0.3333, 0.1667, 0.503], ["Ga", 0.5, 0.5, 0.503], ["Ga", 0.6667, 0.8333, 0.503], ["Ga", 0.5, 0.0, 0.503], ["Ga", 0.6667, 0.3333, 0.503], ["Ga", 0.8333, 0.6667, 0.503], ["Ga", 0.8333, 0.1667, 0.503], ["N", 0.1667, 0.6667, 0.4889], ["N", 0.3333, 1.0, 0.4889], ["N", 0.1667, 0.1667, 0.4889], ["N", 0.3333, 0.5, 0.4889], ["N", 0.5, 0.8333, 0.4889], ["N", 0.5, 0.3333, 0.4889], ["N", 0.6667, 0.6667, 0.4889], ["N", 0.8333, 1.0, 0.4889], ["N", 0.6667, 0.1667, 0.4889], ["N", 0.8333, 0.5, 0.4889], ["N", 0.0, 0.8333, 0.4889], ["N", 1.0, 0.3333, 0.4889], ["Ga", 0.1667, 0.6667, 0.4458], ["Ga", 0.3333, 1.0, 0.4458], ["Ga", 0.1667, 0.1667, 0.4458], ["Ga", 0.3333, 0.5, 0.4458], ["Ga", 0.5, 0.8333, 0.4458], ["Ga", 0.5, 0.3333, 0.4458], ["Ga", 0.6667, 0.6667, 0.4458], ["Ga", 0.8333, 1.0, 0.4458], ["Ga", 0.6667, 0.1667, 0.4458], ["Ga", 0.8333, 0.5, 0.4458], ["Ga", 0.0, 0.8333, 0.4458], ["Ga", 1.0, 0.3333, 0.4458], ["N", 0.0, 0.5, 0.4317], ["N", 0.1667, 0.8333, 0.4317], ["N", 0.0, 0.0, 0.4317], ["N", 0.1667, 0.3333, 0.4317], ["N", 0.3333, 0.6667, 0.4317], ["N", 0.3333, 0.1667, 0.4317], ["N", 0.5, 0.5, 0.4317], ["N", 0.6667, 0.8333, 0.4317], ["N", 0.5, 0.0, 0.4317], ["N", 0.6667, 0.3333, 0.4317], ["N", 0.8333, 0.6667, 0.4317], ["N", 0.8333, 0.1667, 0.4317], ["Ga", 0.0, 0.5, 0.3887], ["Ga", 0.1667, 0.8333, 0.3887], ["Ga", 0.0, 0.0, 0.3887], ["Ga", 0.1667, 0.3333, 0.3887], ["Ga", 0.3333, 0.6667, 0.3887], ["Ga", 0.3333, 0.1667, 0.3887], ["Ga", 0.5, 0.5, 0.3887], ["Ga", 0.6667, 0.8333, 0.3887], ["Ga", 0.5, 0.0, 0.3887], ["Ga", 0.6667, 0.3333, 0.3887], ["Ga", 0.8333, 0.6667, 0.3887], ["Ga", 0.8333, 0.1667, 0.3887], ["N", 0.1667, 0.6667, 0.3746], ["N", 0.3333, 1.0, 0.3746], ["N", 0.1667, 0.1667, 0.3746], ["N", 0.3333, 0.5, 0.3746], ["N", 0.5, 0.8333, 0.3746], ["N", 0.5, 0.3333, 0.3746], ["N", 0.6667, 0.6667, 0.3746], ["N", 0.8333, 1.0, 0.3746], ["N", 0.6667, 0.1667, 0.3746], ["N", 0.8333, 0.5, 0.3746], ["N", 0.0, 0.8333, 0.3746], ["N", 1.0, 0.3333, 0.3746], ["H", 0.3333, 1.0, 0.3522], ["H", 0.1667, 0.1667, 0.3522], ["H", 0.3333, 0.5, 0.3522], ["H", 0.5, 0.8333, 0.3522], ["H", 0.6667, 0.6667, 0.3522], ["H", 0.6667, 0.1667, 0.3522], ["H", 0.8333, 0.5, 0.3522], ["H", 0.0, 0.8333, 0.3522], ["H", 1.0, 0.3333, 0.3522], ["Ga", 0.0074, 0.5067, 0.9975], ["Ga", 0.1762, 0.8386, 0.9991], ["Ga", 0.0042, 0.0058, 0.9971], ["Ga", 0.174, 0.3385, 0.9995], ["Ga", 0.3362, 0.6668, 0.9984], ["Ga", 0.3356, 0.1705, 0.9988], ["Ga", 0.5062, 0.5081, 0.0015], ["Ga", 0.6724, 0.8383, 0.0066], ["Ga", 0.5108, 0.0138, 0.9986], ["Ga", 0.6713, 0.3422, 0.0024], ["Ga", 0.8425, 0.6745, 0.0003], ["Ga", 0.8389, 0.1767, 0.9994], ["N", 0.1736, 0.6717, 0.0138], ["N", 0.3415, 0.0058, 0.0137], ["N", 0.1697, 0.1706, 0.0135], ["N", 0.3382, 0.5046, 0.0145], ["N", 0.5035, 0.8396, 0.012], ["N", 0.5013, 0.3383, 0.0143], ["N", 0.6738, 0.673, 0.0156], ["N", 0.8374, 0.0077, 0.0138], ["N", 0.6733, 0.1749, 0.0147], ["N", 0.8425, 0.5072, 0.0143], ["N", 0.0101, 0.8426, 0.0128], ["N", 0.008, 0.3405, 0.0132], ["Ga", 0.1669, 0.667, 0.0564], ["Ga", 0.3341, 0.0008, 0.0565], ["Ga", 0.1672, 0.1673, 0.0563], ["Ga", 0.3331, 0.5002, 0.0571], ["Ga", 0.4982, 0.834, 0.0569], ["Ga", 0.4992, 0.333, 0.0571], ["Ga", 0.6676, 0.666, 0.0583], ["Ga", 0.8361, 0.0031, 0.0573], ["Ga", 0.6674, 0.1674, 0.0572], ["Ga", 0.8357, 0.5012, 0.0569], ["Ga", 0.0022, 0.8354, 0.0562], ["Ga", 0.0017, 0.3353, 0.0563], ["N", 0.0, 0.5, 0.0712], ["N", 0.1667, 0.8333, 0.0712], ["N", 0.0, 0.0, 0.0712], ["N", 0.1667, 0.3333, 0.0712], ["N", 0.3333, 0.6667, 0.0712], ["N", 0.3333, 0.1667, 0.0712], ["N", 0.5, 0.5, 0.0712], ["N", 0.6667, 0.8333, 0.0712], ["N", 0.5, 0.0, 0.0712], ["N", 0.6667, 0.3333, 0.0712], ["N", 0.8333, 0.6667, 0.0712], ["N", 0.8333, 0.1667, 0.0712], ["Ga", 0.0, 0.5, 0.1143], ["Ga", 0.1667, 0.8333, 0.1143], ["Ga", 0.0, 0.0, 0.1143], ["Ga", 0.1667, 0.3333, 0.1143], ["Ga", 0.3333, 0.6667, 0.1143], ["Ga", 0.3333, 0.1667, 0.1143], ["Ga", 0.5, 0.5, 0.1143], ["Ga", 0.6667, 0.8333, 0.1143], ["Ga", 0.5, 0.0, 0.1143], ["Ga", 0.6667, 0.3333, 0.1143], ["Ga", 0.8333, 0.6667, 0.1143], ["Ga", 0.8333, 0.1667, 0.1143], ["N", 0.1667, 0.6667, 0.1283], ["N", 0.3333, 1.0, 0.1283], ["N", 0.1667, 0.1667, 0.1283], ["N", 0.3333, 0.5, 0.1283], ["N", 0.5, 0.8333, 0.1283], ["N", 0.5, 0.3333, 0.1283], ["N", 0.6667, 0.6667, 0.1283], ["N", 0.8333, 1.0, 0.1283], ["N", 0.6667, 0.1667, 0.1283], ["N", 0.8333, 0.5, 0.1283], ["N", 0.0, 0.8333, 0.1283], ["N", 1.0, 0.3333, 0.1283], ["Ga", 0.1667, 0.6667, 0.1714], ["Ga", 0.3333, 1.0, 0.1714], ["Ga", 0.1667, 0.1667, 0.1714], ["Ga", 0.3333, 0.5, 0.1714], ["Ga", 0.5, 0.8333, 0.1714], ["Ga", 0.5, 0.3333, 0.1714], ["Ga", 0.6667, 0.6667, 0.1714], ["Ga", 0.8333, 1.0, 0.1714], ["Ga", 0.6667, 0.1667, 0.1714], ["Ga", 0.8333, 0.5, 0.1714], ["Ga", 0.0, 0.8333, 0.1714], ["Ga", 1.0, 0.3333, 0.1714], ["N", 0.0, 0.5, 0.1855], ["N", 0.1667, 0.8333, 0.1855], ["N", 0.0, 0.0, 0.1855], ["N", 0.1667, 0.3333, 0.1855], ["N", 0.3333, 0.6667, 0.1855], ["N", 0.3333, 0.1667, 0.1855], ["N", 0.5, 0.5, 0.1855], ["N", 0.6667, 0.8333, 0.1855], ["N", 0.5, 0.0, 0.1855], ["N", 0.6667, 0.3333, 0.1855], ["N", 0.8333, 0.6667, 0.1855], ["N", 0.8333, 0.1667, 0.1855], ["Ga", 0.0, 0.5, 0.2285], ["Ga", 0.1667, 0.8333, 0.2285], ["Ga", 0.0, 0.0, 0.2285], ["Ga", 0.1667, 0.3333, 0.2285], ["Ga", 0.3333, 0.6667, 0.2285], ["Ga", 0.3333, 0.1667, 0.2285], ["Ga", 0.5, 0.5, 0.2285], ["Ga", 0.6667, 0.8333, 0.2285], ["Ga", 0.5, 0.0, 0.2285], ["Ga", 0.6667, 0.3333, 0.2285], ["Ga", 0.8333, 0.6667, 0.2285], ["Ga", 0.8333, 0.1667, 0.2285], ["N", 0.1667, 0.6667, 0.2426], ["N", 0.3333, 1.0, 0.2426], ["N", 0.1667, 0.1667, 0.2426], ["N", 0.3333, 0.5, 0.2426], ["N", 0.5, 0.8333, 0.2426], ["N", 0.5, 0.3333, 0.2426], ["N", 0.6667, 0.6667, 0.2426], ["N", 0.8333, 1.0, 0.2426], ["N", 0.6667, 0.1667, 0.2426], ["N", 0.8333, 0.5, 0.2426], ["N", 0.0, 0.8333, 0.2426], ["N", 1.0, 0.3333, 0.2426], ["H", 0.3333, 1.0, 0.2651], ["H", 0.1667, 0.1667, 0.2651], ["H", 0.3333, 0.5, 0.2651], ["H", 0.5, 0.8333, 0.2651], ["H", 0.6667, 0.6667, 0.2651], ["H", 0.6667, 0.1667, 0.2651], ["H", 0.8333, 0.5, 0.2651], ["H", 0.0, 0.8333, 0.2651], ["H", 1.0, 0.3333, 0.2651], ["O", 0.9681, 0.0907, 0.7139], ["O", 0.1333, 0.7221, 0.7742], ["O", 0.6385, 0.8838, 0.8698], ["O", 0.9859, 0.0177, 0.6577], ["O", 0.7933, 0.444, 0.9123], ["O", 0.5205, 0.185, 0.9096], ["Hf", 0.6424, 0.144, 0.6851], ["Hf", 0.6892, 0.5267, 0.9368], ["O", 0.2025, 0.5226, 0.7108], ["Hf", 0.3087, 0.4883, 0.6795], ["O", 0.5122, 0.9385, 0.7594], ["O", 0.0774, 0.6958, 0.8964], ["Hf", 0.6847, 0.7199, 0.8653], ["O", 0.8607, 0.6447, 0.7866], ["O", 0.9626, 0.8231, 0.867], ["O", 0.6551, 0.5202, 0.7198], ["O", 0.9186, 0.1528, 0.8434], ["Hf", 0.4231, 0.7856, 0.876], ["O", 0.0119, 0.2663, 0.761], ["Hf", 0.8752, 0.5926, 0.8766], ["O", 0.4695, 0.9922, 0.6581], ["O", 0.1546, 0.9379, 0.8265], ["O", 0.4452, 0.273, 0.758], ["Hf", 0.6202, 0.2616, 0.8251], ["O", 0.3556, 0.8544, 0.9112], ["Hf", 0.9856, 0.553, 0.7973], ["O", 0.7501, 0.6552, 0.9], ["O", 0.335, 0.6434, 0.9581], ["O", 0.3388, 0.6618, 0.6586], ["O", 0.6707, 0.361, 0.9622], ["Hf", 0.7842, 0.693, 0.7476], ["O", 0.8129, 0.1925, 0.903], ["O", 0.5385, 0.8365, 0.813], ["O", 0.784, 0.7936, 0.707], ["O", 0.1963, 0.3488, 0.958], ["O", 0.7585, 0.6185, 0.8425], ["O", 0.6657, 0.1299, 0.8438], ["O", 0.1397, 0.4953, 0.7989], ["O", 0.5221, 0.5367, 0.9614], ["Pr", 0.0085, 0.1843, 0.9283], ["Hf", 0.0443, 0.2774, 0.809], ["Hf", 0.1247, 0.8465, 0.742], ["O", 0.2069, 0.7924, 0.7055], ["O", 0.9804, 0.0248, 0.9587], ["O", 0.057, 0.1063, 0.7944], ["Pr", 0.3254, 0.8533, 0.805], ["O", 0.8237, 0.6749, 0.9613], ["Hf", 0.1688, 0.8783, 0.8706], ["O", 0.963, 0.4661, 0.7551], ["O", 0.7991, 0.0861, 0.787], ["O", 0.1686, 0.0078, 0.7082], ["O", 0.2882, 0.9959, 0.7635], ["O", 0.8869, 0.3415, 0.8107], ["Hf", 0.6565, 0.6226, 0.6825], ["Hf", 0.2589, 0.4722, 0.8627], ["O", 0.2176, 0.8403, 0.9588], ["O", 0.6546, 0.294, 0.6595], ["Hf", 0.4989, 0.1198, 0.755], ["Hf", 0.7267, 0.9938, 0.8287], ["O", 0.3255, 0.1461, 0.9591], ["Hf", 0.5536, 0.781, 0.7732], ["O", 0.539, 0.0585, 0.958], ["O", 0.4825, 0.6091, 0.7066], ["O", 0.0017, 0.5101, 0.6592], ["O", 0.4581, 0.0993, 0.8042], ["O", 0.2953, 0.593, 0.9045], ["O", 0.2223, 0.329, 0.8313], ["Hf", 0.8617, 0.2814, 0.8643], ["O", 0.1385, 0.8235, 0.6545], ["Pr", 0.291, 0.1811, 0.8013], ["O", 0.36, 0.6719, 0.7574], ["Pr", 0.4179, 0.7888, 0.7094], ["O", 0.0162, 0.6601, 0.8359], ["O", 0.4608, 0.2743, 0.847], ["O", 0.2505, 0.0482, 0.8971], ["O", 0.9827, 0.8874, 0.7601], ["O", 0.1647, 0.3154, 0.6572], ["O", 0.6684, 0.2869, 0.7814], ["Hf", 0.4494, 0.436, 0.74], ["O", 0.0387, 0.5345, 0.9578], ["O", 0.7956, 0.8564, 0.8269], ["O", 0.2972, 0.6539, 0.846], ["O", 0.7899, 0.1227, 0.659], ["O", 0.0589, 0.4126, 0.87], ["Hf", 0.3636, 0.0214, 0.9352], ["O", 0.9434, 0.6825, 0.7218], ["Hf", 0.7062, 0.2404, 0.9334], ["Hf", 0.2958, 0.9815, 0.6794], ["O", 0.2851, 0.3927, 0.7659], ["O", 0.302, 0.3259, 0.7065], ["O", 0.6801, 0.7994, 0.6564], ["O", 0.5804, 0.6073, 0.7666], ["O", 0.2855, 0.1336, 0.6574], ["Hf", 0.8238, 0.271, 0.7629], ["O", 0.4509, 0.0635, 0.7101], ["O", 0.8399, 0.208, 0.9596], ["O", 0.774, 0.3998, 0.8553], ["O", 0.2514, 0.3262, 0.8975], ["O", 0.4878, 0.4963, 0.6564], ["Hf", 0.0082, 0.662, 0.6808], ["O", 0.4978, 0.4253, 0.9137], ["O", 0.4831, 0.6024, 0.8689], ["O", 0.7477, 0.8631, 0.7577], ["O", 0.7027, 0.2144, 0.7277], ["Hf", 0.1881, 0.6722, 0.9328], ["Hf", 0.8057, 0.962, 0.6836], ["Hf", 0.1756, 0.4853, 0.7543], ["O", 0.3537, 0.9032, 0.8558], ["Hf", 0.1436, 0.1546, 0.6867], ["O", 0.6455, 0.9659, 0.7019], ["Hf", 0.4001, 0.2563, 0.8889], ["Hf", 0.9325, 0.0433, 0.7587], ["O", 0.8333, 0.6458, 0.6592], ["Hf", 0.939, 0.7953, 0.8209], ["Hf", 0.3562, 0.4828, 0.9333]]}, "definitions": "The barrier for holes is the channel's valence edge less the insulator's, and that for electrons is the insulator's conduction edge less the channel's. By our own rule, the glass's valence edge passes over one filled level for every 20 anions, which in oxides usually puts it 0.2 to 0.7 eV under the highest, and with nitrogen can put it further. Its conduction edge passes over up to as many empty levels that are spread over fewer than ten atoms.", "run_times": ["r²SCAN and HSE06 on the channel's crystal in our DFT code (4 atoms): 11 s on 16 vCPUs (Intel Xeon).", "melt, quench and vibrations of the glass with PET-MAD, 6 runs (106 atoms): 1,609 to 2,094 s each on 4 vCPUs (AMD EPYC).", "r²SCAN relaxation of the glass in our DFT code, 6 runs (106 atoms): 144 to 896 s each on 16 vCPUs (AMD EPYC, Intel Xeon).", "levels of the glass in our DFT code, once with HSE06 and twice with dielectric-dependent PBE0, 6 runs (106 atoms): 739 to 2,829 s each on 16 vCPUs (Intel Xeon).", "melt and quench of the insulator on the channel with PET-MAD, 10 runs (283 atoms): 890 to 1,595 s each on 16 vCPUs (AMD EPYC, Intel Xeon).", "r²SCAN relaxation of the stack in our DFT code, 10 runs (373 atoms): 545 to 998 s each on 16 vCPUs (Intel Xeon)."]}